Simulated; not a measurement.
{"formula": "BaP3", "space_group": "C2/m", "property": "effective masses", "method": {"name": "r²SCAN+rVV10 without spin–orbit coupling or phonons, as the bare bands' conductivity masses, averaged over each edge's carriers at 300 K", "program": "The DFT code and BoltzTraP2 26.3.1", "known_error": "In our tests against HSE06 with spin–orbit coupling, r²SCAN's mean masses were 8% off for the electrons of 12 semiconductors and 13% off for the holes of nine, which were mostly too light."}, "notes": ["A carrier's mass is the harmonic mean over directions.", "The distance to the next band is the least at one k-point, among the states within 0.1 eV of the edge.", "Coordinates of k are in the reciprocal axes of the conventional cell."], "caution": "The crystal's structure or ground state is in some doubt; see the notes after the results.", "values": {"electron_mass_mₑ": 0.47, "electron_masses_by_direction_mₑ": {"along b": 0.28, "at 5° from c": 0.53, "at 5° from the normal to the bc plane": 1.1}, "electron_density_of_states_mass_mₑ": 0.78, "effective_density_of_conduction_states_at_300_K_per_cm3": 1.7e+19, "conduction_bottom_at": "near k = (0.24, 0, −0.05)", "distance_to_the_next_conduction_band_eV": 0.9, "hole_mass_mₑ": 0.93, "hole_masses_by_direction_mₑ": {"along b": 0.42, "at 3° from c": 1.9, "at 3° from the normal to the bc plane": 3.0}, "hole_density_of_states_mass_mₑ": 2.1, "effective_density_of_valence_states_at_300_K_per_cm3": 7.5e+19, "valence_top_at": "near k = (0.2, 0, 0.39)", "distance_to_the_next_valence_band_eV": 0.3}, "structure": {"cell": {"a": 11.673, "b": 7.665, "c": 4.765, "beta": 112.65}, "sites": [["Ba", "4i", 0.173, 0, 0.314], ["P", "4i", 0.408, 0, 0.0197], ["P", "8j", 0.0839, 0.2668, 0.7095]], "relaxed_in": "r²SCAN+rVV10", "starting_structure": "a calculated one from the Materials Project"}, "ground_state": {"method": "r²SCAN+rVV10", "program": "dft", "energy_above_hull_meV_per_atom": 0, "magnetic_order": "none"}, "notes_on_the_results": {"notes": ["The remaining notes are on the crystal's structure and ground state.", "At its size, the gap in r²SCAN+rVV10 is typically 20 to 40% too narrow, by our tests, and can be under half the real one."]}, "run_times": {"this_property": ["r²SCAN+rVV10 single point with band energies, 5 runs (8 atoms, 120 k-points): from 6 s (bands at 282 k-points) to 11 s (bands at 320 k-points) on 16 vCPUs, summing to 46 s.", "r²SCAN+rVV10 single point with band energies (8 atoms, 120 k-points, bands at 2 k-points): 6 s on 4 vCPUs (AMD EPYC).", "BoltzTraP2, band interpolation and Boltzmann transport (8 atoms, 3 bands, 580 irreducible k-points): 6 s on 4 vCPUs (Intel Xeon).", "Together these used 13 vCPU-minutes."]}}